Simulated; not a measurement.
{"formula": "CaZnAsF", "space_group": "P4/nmm", "property": "band gap under pressure", "method": {"name": "r²SCAN, from cells of slightly less and more volume with the shape and atoms relaxed, at 0 K", "program": "dft", "known_error": "In our tests of r²SCAN on nine mostly stiff crystals without moments, the gap's dE/d ln V was on average 1.0 eV from the measured one and its dE/dP 7 meV per GPa, though a soft crystal's error per GPa can be many times that."}, "notes": ["The remaining notes are on the crystal's structure and ground state.", "The gap in r²SCAN is typically 20 to 30% too narrow, by our tests."], "caution": "Some of these results are doubtful; see the notes after them.", "values": {"gap_slope_with_pressure_meV_per_GPa": 12.0, "gap_slope_with_log_volume_eV": -0.78, "least_direct_gap_slope_with_log_volume_eV": -0.78, "hydrostatic_bulk_modulus_GPa": 65.1}, "structure": {"origin_choice": 2, "cell": {"a": 3.972, "c": 8.783}, "sites": [["Ca", "2c", 0.25, 0.25, 0.3562], ["Zn", "2a", 0.75, 0.25, 0], ["As", "2c", 0.25, 0.25, 0.8196], ["F", "2b", 0.75, 0.25, 0.5]], "relaxed_in": "r²SCAN", "starting_structure": "a calculated one from the Alexandria database"}, "ground_state": {"method": "r²SCAN", "program": "dft", "energy_above_hull_meV_per_atom": 29, "band_gap_eV": 1.49, "magnetic_order": "none"}, "notes_on_the_results": {"notes": ["With 2% less and more volume (steps of 0.02 in ln V), and the shape and atoms relaxed, the pressure changes by +1.36 and −1.25 GPa, which is a bulk modulus of 65.1 GPa. Each 1% of volume changes a by 0.28% and c by 0.45%.", "The r²SCAN gap changes by +14 meV when squeezed and by −17 meV when stretched, so dE/d ln V is −0.78 eV and dE/dP is 12.0 meV per GPa.", "The gap stays direct, so the least direct gap has nearly the same slope.", "A slope of under 1 eV in the volume is within the method's error, so even its sign is unsure."]}, "run_times": {"this_property": ["r²SCAN relaxation in a fixed cell, 5 runs (8 atoms, 294 k-points): from 11 s (1 step) to 19 s (3 steps) on 4 vCPUs (AMD EPYC), summing to 74 s.", "r²SCAN single point with band energies, 3 runs (8 atoms, 64 k-points, bands at 24 k-points): 8 s each on 4 vCPUs (AMD EPYC), summing to 24 s.", "Together these used 6.5 vCPU-minutes."]}}